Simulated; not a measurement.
{"formula": "LaYRu", "space_group": "I4mm", "property": "one free layer's structure and bands, and the energy to peel it off the crystal", "method": {"name": "r²SCAN+rVV10", "program": "dft", "known_error": "Layers with moments or a Hubbard U are all but untested against measurement, and in our tests of r²SCAN+rVV10 on others its exfoliation energies lay within the wide scatter of measurements for three crystals and 35% under the one measurement for a fourth, and of gapless layers only graphene has been compared, whose work function it put 0.3 eV too low."}, "notes": ["The layer is polar, so its work functions are for its lower face and then its upper one, by the heights in its structure.", "The layer's values leave out spin–orbit coupling.", "r²SCAN can give a metal moments that the real one lacks, so the layer's may be false, and so may the bands that it has with them.", "The layer was relaxed with about 14 Å of vacuum between its images, keeping its symmetry, and wasn't tested for distortions or unstable vibrations. Its cell is converged to about 0.3% by its stress, with any steps made between relaxations in fixed cells.", "The space group and the ground state are the bulk crystal's, as are the sizes of the errors in the later notes, though their warnings about the method hold for the layer too."], "caution": "Some of these results are doubtful; see the notes after them.", "values": {"exfoliation_energy_meV_per_Å2": 94.5, "exfoliation_energy_meV_per_atom": 373, "layer_band_gap_eV": 0.0, "layer_states_at_fermi_level_per_eV_per_atom": 0.71, "layer_work_function_eV": [3.36, 3.45], "layer_step_in_vacuum_level_eV": 0.09, "layer_magnetic_order": "ferromagnetic", "layer_net_moment_μB_per_formula_unit": 0.5, "layer_thickness_between_outermost_nuclei_Å": 3.4, "layer_strain_when_freed_percent": -0.8, "layer_spacing_in_the_crystal_Å": 6.82, "shortest_contact_between_layers_Å": 4.21}, "structure": {"free_layer": {"layer_group_in_its_standard_setting": "p4mm", "cell": {"a": 3.413, "b": 3.413, "gamma": 90.0}, "columns": ["element", "x", "y", "height_Å"], "atoms": [["La", 0.0, 0.0, -1.702], ["Y", 0.0, 0.0, 1.702], ["Ru", 0.5, 0.5, 0.106]], "relaxed_in": "r²SCAN+rVV10"}, "bulk_crystal": {"cell": {"a": 3.439, "c": 13.642}, "sites": [["La", "2a", 0, 0, 0], ["Y", "2a", 0, 0, 0.2479], ["Ru", "2a", 0, 0, 0.63]], "relaxed_in": "r²SCAN+rVV10", "starting_structure": "a calculated one from the Alexandria database"}}, "ground_state": {"method": "r²SCAN+rVV10", "program": "dft", "energy_above_hull_meV_per_atom": 79, "magnetic_order": "none"}, "notes_on_the_results": {"notes": ["Those differ slightly, which adds to the error of any difference between the runs, and can by itself fail a check.", "Unlike the crystal, the free layer has moments, from a start with parallel spins, which alone was tried.", "The shortest contact between the crystal's layers is La–Y, which may be partly a chemical bond, unlike those in the van der Waals crystals of our tests."]}, "run_times": {"this_property": ["r²SCAN+rVV10 single point (3 atoms, 2,560 k-points): 74 s on 4 vCPUs (Intel Xeon).", "r²SCAN+rVV10 single point (3 atoms, 2,560 k-points): 18 s on 16 vCPUs (AMD EPYC).", "r²SCAN+rVV10 single point, 5 runs (3 atoms, 256 k-points, cell with vacuum): from 21 s to 3.7 min (spin-polarised) on 4 vCPUs (Intel Xeon), summing to 9.3 min.", "r²SCAN+rVV10 relaxation in a fixed cell, 4 runs (3 atoms, 256 k-points, spin-polarised, cell with vacuum): from 41 s (5 steps) to 1.9 min (4 steps) on 16 vCPUs, summing to 5.5 min.", "r²SCAN+rVV10 single point with band energies, 2 runs (3 atoms, 256 k-points, bands at 126 k-points, spin-polarised, cell with vacuum): 18 to 43 s each on 16 vCPUs (AMD EPYC).", "Together these used 2.5 vCPU-hours."]}}